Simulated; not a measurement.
{"formula": "InTa3(PO4)6", "space_group": "Pc", "property": "spin–orbit splittings at the band edges", "method": {"name": "r²SCAN with spin–orbit coupling", "program": "dft", "known_error": "In our tests on 11 semiconductors with no atom heavier than tellurium, r²SCAN's split-off energies were typically 5% under the measured ones (in Carrier and Wei, arXiv:cond-mat/0403409), while its gaps are usually too narrow, and its spin splittings have had only one test against measurement (Sakano et al., arXiv:1205.3005)."}, "notes": ["The bands, and so the gap, were made self-consistent with spin–orbit coupling, with no atom moved.", "Coordinates of k are in the reciprocal axes of the conventional cell.", "The remaining notes are on the crystal's structure and ground state.", "In a wide-gap oxide of Ti, V, Nb, Ta, Mo or W, the gap in r²SCAN is typically 0 to 15% below the measured edge of absorption, by our tests."], "values": {"r²SCAN_gap_without_the_coupling_eV": 4.31, "r²SCAN_gap_with_the_coupling_eV": 4.22, "valence_top_at": "near k = (0.25, 0, −0.67)", "conduction_bottom_at": "near k = (0.42, 0.5, −0.5)", "valence_spin_splitting_meV": 1, "conduction_spin_splitting_meV": 21, "conduction_spin_splitting_coefficient_α_eV_Å": 0.18}, "structure": {"cell": {"a": 8.687, "b": 8.8, "c": 14.916, "beta": 125.13}, "sites": [["In", "2a", 0.001, 0.2182, 0.0006], ["Ta", "2a", 0.2389, 0.2181, 0.7386], ["Ta", "2a", 0.5083, 0.2838, 0.5058], ["Ta", "2a", 0.7405, 0.2826, 0.2375], ["P", "2a", 0.1157, 0.1407, 0.4737], ["P", "2a", 0.3428, 0.3625, 0.9762], ["P", "2a", 0.408, 0.1379, 0.2642], ["P", "2a", 0.6198, 0.3673, 0.7635], ["P", "2a", 0.8351, 0.002, 0.6183], ["P", "2a", 0.9086, 0.4985, 0.6267], ["O", "2a", 0.0107, 0.1028, 0.6934], ["O", "2a", 0.0777, 0.0254, 0.9513], ["O", "2a", 0.093, 0.4069, 0.6904], ["O", "2a", 0.1752, 0.1877, 0.5888], ["O", "2a", 0.1828, 0.3672, -0.0126], ["O", "2a", 0.2259, 0.199, 0.1694], ["O", "2a", 0.2743, 0.1845, 0.4611], ["O", "2a", 0.3052, 0.2497, 0.8858], ["O", "2a", 0.3777, 0.4801, 0.4449], ["O", "2a", 0.3901, 0.0306, 0.7855], ["O", "2a", 0.4604, 0.3361, 0.7778], ["O", "2a", 0.4712, 0.2278, 0.3691], ["O", "2a", 0.537, 0.3376, 0.6422], ["O", "2a", 0.5296, 0.3125, 0.0828], ["O", "2a", 0.5705, 0.1505, 0.2503], ["O", "2a", 0.6566, 0.0978, 0.5746], ["O", "2a", 0.663, 0.4603, 0.2832], ["O", "2a", 0.7475, 0.3828, 0.5623], ["O", "2a", 0.7874, 0.2684, 0.8351], ["O", "2a", 0.8341, 0.0651, 0.0259], ["O", "2a", 0.8343, 0.1182, 0.1937], ["O", "2a", 0.8972, 0.3928, 0.0469], ["O", "2a", 0.8896, 0.4255, 0.2134], ["O", "2a", 0.9443, 0.2404, 0.3903]], "relaxed_in": "r²SCAN", "starting_structure": "a guess, made by putting other elements into another crystal's structure, and relaxing or resizing it with learned potentials"}, "ground_state": {"method": "r²SCAN", "program": "dft", "energy_above_hull_meV_per_atom": 0, "magnetic_order": "none"}, "notes_on_the_results": {"notes": ["Without the coupling, neither edge is a threefold level that lies clear of the other bands, so no split-off energy is given.", "Spins at the valence edge: the band's two branches lie 1.2 meV apart. The edge lies 0.186 Å⁻¹ from the zone-boundary point k = (0, 0, 0.5), where time reversal makes them meet, and 29 meV higher than the band there. That is more than the splitting, so the edge has been moved by something else, and no linear coefficient describes it.", "Spins at the conduction edge: the band's two branches lie 21 meV apart. The edge lies 0.074 Å⁻¹ from the zone-boundary point k = (0.5, 0.5, −0.5), where time reversal makes them meet, and 4.7 meV lower than the band there. Near that point they part by 2αk, with a linear coefficient α of 0.18 eV Å along [3 0 2] and next to nothing across it. The spins keep mostly to one axis, along [0 1 0]. Their component along it makes up 100% of their squared length, with each direction of k weighted by its splitting squared. But the spin–orbit field that splits the branches keeps less to one axis than the spins do, since they follow it more fully along some axes than along others. The field's share, which is the largest α² over the sum of α² along α's three principal axes, is 94%, and counts as the overall share. Rashba's pattern makes up 50% of the spins' squared length, with the same weights."]}, "run_times": {"this_property": ["r²SCAN+SOC single point with band energies (68 atoms, 12 k-points, with a search for the band edges over many further k-points): 16 min on 16 vCPUs (Intel Xeon)."]}}